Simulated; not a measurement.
{"formula": "Ti2AlN", "space_group": "R3m", "property": "optical response and colour of a metal", "method": {"name": "r²SCAN", "program": "dft", "known_error": "In our tests on 21 metals, its reflectance near 633 nm missed the measured one by 4 percentage points in the median, but by 19 to 28 in copper, TiN and AuAl₂, and in an earlier test by 38 in VN."}, "notes": ["The spectrum is that of independent particles, without local fields or spin–orbit coupling. The free electrons' damping isn't calculated, but taken as 0.1 eV. The transitions between bands are smeared by 0.1 eV, and their lifetimes, which would smooth peaks and dips, are left out.", "A reflectance is a flat surface's at normal incidence, and the colour is that of its mirror reflection in daylight. They and ε are means over polarisations. The film is free-standing and has that mean ε, and the sunlight is AM1.5G. The sphere is far smaller than the wavelength, and a value for a range is a mean over photon energy. The dip is the lowest clear local minimum from 390 to 750 nm, and its place is only rough.", "The lowest plasmon is taken as the first energy at which ε₁ rises through zero with an ε₂ under 2, or under 5 if that zero is sharp. The strongest peak of energy loss can lie far higher. Over 8 eV ε₁ often grazes zero, so the plasmon can be many eV wide, and another zero could have counted. Its energy hasn't been tested against measurement."], "caution": "The crystal's structure or ground state is in some doubt; see the notes after the results.", "values": {"unscreened_plasma_energy_of_free_electrons_eV": 3.88, "least_unscreened_plasma_energy_over_polarisations_eV": 2.93, "polarisation_of_plasmon_and_onset": "across c", "lowest_plasmon_eV": 15.28, "interband_onset_eV": null, "reflectance_percent": {"450 nm": 49, "550 nm": 47, "633 nm": 48, "650 nm": 49}, "permittivity_at_633_nm": {"ε1": 3.7, "ε2": 17}, "dip_in_reflectance": {"wavelength_nm": 580, "reflectance_percent": 47}, "interband_ε2": {"0.5 eV": 22, "0.75 eV": 21, "1 eV": 26, "1.25 eV": 24, "1.5 eV": 24, "2 eV": 17, "3 eV": 14, "5 eV": 15}, "colour_CIELAB": {"L*": 75, "a*": -1, "b*": -1, "C*": 2}, "sunlight_absorbed_by_an_opaque_piece_percent": 48, "daylight_through_a_10_nm_film_percent": 25, "width_of_hyperbolic_range_eV": 0.0, "absorption_of_a_small_sphere_in_water_um2_per_um3": {"400 to 700 nm": 14, "700 to 1350 nm": 5.4}, "mean_interband_ε2_from_800_to_2500_nm": 23}, "structure": {"cell": {"a": 2.968, "c": 20.575}, "sites": [["Ti", "3a", 0, 0, 0], ["Ti", "3a", 0, 0, 0.2196], ["Al", "3a", 0, 0, 0.4425], ["N", "3a", 0, 0, 0.6105]], "relaxed_in": "r²SCAN", "starting_structure": "a calculated one from the Alexandria database"}, "ground_state": {"method": "r²SCAN", "program": "dft", "energy_above_hull_meV_per_atom": 25, "magnetic_order": "none"}, "notes_on_the_results": {"notes": ["The free electrons' plasma energy is 3.88 eV (4.3 across c and 2.9 along c). The plasmon is given for light polarised across c, where the crystal conducts best. That polarisation's ε₁ first rises through zero at 0.82 eV, but with an ε₂ of 26 that is too damped to count as a plasmon. The lowest zero that is sharp, or has little loss, is the plasmon at 15.28 eV.", "Up to 8 eV, the mean ε₂ of the transitions between bands has local peaks of 26 at 1.0 eV, 15 at 5.0 eV and 11 at 6.2 eV. For light polarised across c, the ε₂ of the transitions between bands is already over 1 at 0.3 eV, the lowest energy that is looked at, so no onset is given. A clear window, in which it stays under 1 just above the plasmon, is looked for only where the plasmon lies under 5 eV.", "At 633 nm, depending on the polarisation, it reflects 45% across c and 53% along c, a contrast of 8 points.", "Between 0.5 and 5 eV, a small sphere of it in water absorbs with its most prominent peak at 3.94 eV, where its cross-section for each volume is 36 μm² per μm³ and ε is −0.32 + 7.9i for the polarisation that absorbs most. The sphere's plasmon needs ε₁ near −3.5 and a small ε₂.", "From 0.51 eV to 0.82 eV, ε₁ is negative for one polarisation and positive for another, and that is the widest of several such stretches. But to count as hyperbolic it has to be larger in size than ε₂ in both, and no such range is 0.05 eV wide. Within that stretch it comes nearest at 0.67 eV, where ε is −14 + 26i across c and 12 + 24i along c.", "The remaining notes are on the crystal's structure and ground state.", "The crystal lies 25 meV per atom above another structure of this formula, one from the Materials Project in space group P6_3/mmc."]}, "run_times": {"this_property": ["r²SCAN single point with independent-particle optics (4 atoms, 1,350 k-points, 28 empty bands): 13 min on 4 vCPUs (AMD EPYC)."]}}